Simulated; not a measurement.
{"formula": "Pt3IrO8", "space_group": "P6_3mc", "property": "relaxed structure and formation energy", "method": {"name": "r²SCAN", "program": "Our DFT code, and our DFT code for spin–orbit coupling, in r²SCAN's locally collinear form", "known_error": "On oxides and halides in our tests, it missed measured formation enthalpies by 0.07 eV per atom and volumes by 1% on average. Its competing phases and elements may have used any of our builds. Put on one zero, their energies agreed within 0.13 meV per atom in nine of ten, but about one magnetic run in fifty ended in another state."}, "notes": ["A learned potential took the relaxation's first steps, and DFT finished it. No distortion of lower symmetry was looked for, except any that an order of spins or orbitals brings, so the crystal may be unstable against one.", "The values with spin–orbit coupling rest on a further run, with no atom moved and the spins started along c. All the others leave it out. In our tests on six compounds, our DFT code and VASP differed by 0.01 eV per atom on average in the coupling's effect on the formation energy.", "The hull is built from a list of measured and predicted phases of these elements, in the same method. Most of those were relaxed by a learned potential and then loosely by DFT, which in a few left the potential's cell as it was.", "In our tests the cohesive energies of 22 transition metals missed by 0.4 eV per atom on average, and a compound carries its elements' errors in proportion.", "A label such as O1 counts that element's sites, in the structure's order.", "The formation energy is relative to fcc Pt, fcc Ir and O₂ molecules.", "Our list of phases has no other structure of this formula, so none was compared.", "The magnetic orders were compared without spin–orbit coupling, which is strong on Ir, and can change which is lowest.", "r²SCAN can choose the wrong magnetic order, or give one to a crystal that really has none."], "caution": "Some of these results are doubtful; see the notes after them.", "structure": {"cell": {"a": 6.108, "c": 8.89}, "sites": [["Pt", "6c", 0.1674, 0.8326, 0], ["Ir", "2b", "1/3", "2/3", 0.2846], ["O", "2a", 0, 0, 0.1088], ["O", "2b", "1/3", "2/3", 0.8908], ["O", "6c", 0.163, 0.837, 0.3846], ["O", "6c", 0.477, 0.523, 0.1317]], "relaxed_in": "r²SCAN", "before_relaxation": {"source": "a calculated one from the Alexandria database", "space_group": "P6_3mc", "cell": {"a": 6.182, "c": 9.065}, "sites": [["Pt", "6c", 0.1673, 0.8327, 0], ["Ir", "2b", "1/3", "2/3", 0.2849], ["O", "2a", 0, 0, 0.1085], ["O", "2b", "1/3", "2/3", 0.8911], ["O", "6c", 0.1631, 0.8369, 0.3837], ["O", "6c", 0.4762, 0.5238, 0.1324]]}}, "values": {"formation_energy_eV_per_atom": -0.586, "energy_above_hull_meV_per_atom": 120, "cohesive_energy_eV_per_atom": 4.49, "band_gap_eV": 0.39, "gap_is_direct": false, "least_direct_gap_eV": 0.41, "density_g_per_cm3": 10.47, "volume_Å3_per_atom": 11.97, "magnetic_order": "antiferromagnetic", "kind_of_order_is_decided_in_this_method": true, "net_moment_μB_per_formula_unit": 0.0, "formation_energy_with_spin_orbit_eV_per_atom": -0.615, "band_gap_with_spin_orbit_eV": 0.31, "dimensions_of_bonding": 3, "is_polar": true, "nearest_neighbours_Å": {"Ir–O": 2.01, "Pt–O": 2.01}, "neighbours": {"Pt": "6 O (1 at 2.01, 3 at 2.02 and 2 at 2.03 Å) [PtO₆ octahedron, angles 81 to 99°]", "Ir": "6 O (3 at 2.01 and 3 at 2.04 Å) [IrO₆ octahedron, angles 80 to 102°]", "O1": "3 Pt at 2.02 Å", "O2": "3 Pt at 2.01 Å", "O3": "1 Ir at 2.01 Å and 2 Pt at 2.03 Å", "O4": "2 Pt at 2.02 Å and 1 Ir at 2.04 Å"}, "shortest_distances_of_other_pairs_Å": {"Pt–Pt": 3.04, "Pt–Ir": 3.08}, "lowest_mixture_of_other_formulas": [{"formula": "PtO2", "space_group": "Pnnm", "share_of_atoms": 0.75, "formation_energy_eV_per_atom": -0.625, "structure_is_from": "the Materials Project"}, {"formula": "IrO2", "space_group": "P4_2/mnm", "share_of_atoms": 0.25, "formation_energy_eV_per_atom": -0.949, "structure_is_from": "the Materials Project"}], "energy_above_that_mixture_meV_per_atom": 120}, "notes_on_the_results": {"notes": ["Through its 6 O, Pt shares edges with 4 Pt and 1 Ir, and corners with 2 Ir. Through its 6 O, Ir shares edges with 3 Pt, and corners with 6 Pt.", "The band gap is indirect, from H to K. The least direct gap lies at K.", "Spin–orbit coupling changes the gap by at most a third, and on average narrows the direct gaps by under a third of the least one, so the bands are taken not to be inverted by it.", "Without a U, the gap in r²SCAN of a compound with moments on an open d shell can be several times too narrow.", "The two runs' gaps are 0.31 eV with the coupling and 0.40 eV without it. The gap with the coupling is given as it stands, so its difference from the ground state's own gap includes the change of PAW data.", "With spin–orbit coupling, Ir's spin density can point many ways within each atom, and r²SCAN has no unique form for that. The run with it takes the locally collinear form, which follows the spin's direction at each point. The gap and Ir's spin can depend strongly on that choice, and on the code. The projected form, which is our DFT code's default and takes only the spin along one axis, tends to give narrower gaps, and the multicollinear form wider ones. None is known to be the most accurate. We haven't tested this form's energies or densities of states against another code."]}, "run_times": {"relaxation_and_ground_state": ["The learned potential PET-MAD, first guess at the structure, which DFT may not use (24 atoms): 15 s on 4 vCPUs (AMD EPYC).", "Our DFT code, r²SCAN single point, 3 runs (24 atoms): from 12 s (100 k-points, light settings) to 25 s (48 k-points, spin-polarised) on 4 vCPUs (AMD EPYC), summing to 59 s.", "Our DFT code, r²SCAN single point, 9 runs (spin-polarised): from 11 s (24 atoms, 100 k-points, light settings) to 52 s (48 atoms, 72 k-points, light settings) on 16 vCPUs (AMD EPYC), summing to 4.3 min.", "Our DFT code, r²SCAN relaxation, 2 runs (24 atoms, 100 k-points, spin-polarised, 5 steps): 18 to 27 s each on 16 vCPUs (AMD EPYC).", "Our DFT code, r²SCAN single point with band energies, 2 runs (24 atoms, 180 k-points, spin-polarised): 47 s (bands at 27 k-points) and 49 s (bands at 80 k-points) on 16 vCPUs (AMD EPYC).", "Our DFT code, r²SCAN single point with band energies (24 atoms, 48 k-points, bands at 11 k-points, spin-polarised): 42 s on 16 vCPUs (Intel Xeon).", "Our DFT code, r²SCAN+SOC single point with band energies (24 atoms, 48 k-points, bands at 11 k-points, with a search for the band edges over many further k-points): 9.4 min on 16 vCPUs (Intel Xeon).", "Together these used 4.5 vCPU-hours."]}}